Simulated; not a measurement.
{"formula": "C20H18N4O4", "space_group": "P-1", "property": "band gap", "method": {"name": "HSE06, without phonons or spin–orbit coupling, but for the values that name the coupling", "program": "dft", "known_error": ""}, "notes": ["HSE06's band edges were sought on its k-mesh, at points where the ground state's bands lie at or near their edges, and where its own levels pointed to a narrower gap. So a place that symmetry doesn't fix is usually taken from those bands, and is only rough.", "Coordinates of k are in the reciprocal axes of the conventional cell."], "values": {"band_gap_eV": 3.39, "gap_type": "indirect", "valence_top_at": "near k = (0.33, −0.05, 0.43)", "conduction_bottom_at": "Γ", "least_direct_gap_eV": 3.57, "least_direct_gap_at": "near k = (−0.14, 0.06, 0.33)", "band_gap_with_spin_orbit_eV": 3.38}, "structure": {"cell": {"a": 6.561, "b": 8.47, "c": 8.544, "alpha": 67.27, "beta": 69.98, "gamma": 86.25}, "sites": [["C", "2i", -0.0013, 0.1025, 0.237], ["C", "2i", 0.0766, 0.529, 0.5289], ["C", "2i", 0.2261, 0.9014, 0.1544], ["C", "2i", 0.2374, 0.5657, 0.694], ["C", "2i", 0.2989, 0.5676, 0.8345], ["C", "2i", 0.3222, 0.7306, 0.2164], ["C", "2i", 0.3615, 0.6669, 0.5131], ["C", "2i", 0.3941, 0.2315, 0.3929], ["C", "2i", 0.4843, 0.6694, 0.7879], ["C", "2i", 0.4534, 0.2296, 0.5347], ["H", "2i", 0.103, 0.8872, 0.6374], ["H", "2i", 0.0973, 0.8989, 0.844], ["H", "2i", 0.1246, 0.2083, 0.1596], ["H", "2i", 0.202, 0.4953, 0.9747], ["H", "2i", 0.2739, 0.6519, 0.1584], ["H", "2i", 0.2504, 0.1542, 0.4225], ["H", "2i", 0.3609, 0.1514, 0.6741], ["H", "2i", 0.4989, 0.7558, 0.1606], ["H", "2i", 0.4637, 0.3258, 0.1066], ["O", "2i", 0.0976, 0.9417, 0.2901], ["O", "2i", 0.2654, 0.9905, 0.996], ["N", "2i", 0.0619, 0.4813, 0.6996], ["N", "2i", 0.2569, 0.6403, 0.4097]], "relaxed_in": "r²SCAN+rVV10", "starting_structure": "a measured one from the Crystallography Open Database"}, "ground_state": {"method": "r²SCAN+rVV10", "program": "dft", "energy_above_hull_meV_per_atom": 208, "band_gap_eV": 2.77, "magnetic_order": "none"}, "notes_on_the_results": {"notes": ["The gap with spin–orbit coupling is HSE06's, less the 0.01 eV that the coupling takes from the gap in r²SCAN on this structure.", "The remaining notes are on the crystal's structure and ground state.", "Its volume ends 6% smaller than in the measured structure from which it began. The calculation leaves out thermal and zero-point expansion."]}, "run_times": {"this_property": ["HSE06 single point with band energies (46 atoms, 36 k-points, bands at 8 k-points): 26 s on 32 vCPUs (AMD EPYC).", "r²SCAN single point, 2 runs (46 atoms): 7 s (36 k-points) and 16 s (120 k-points) on 16 vCPUs (AMD EPYC).", "r²SCAN single point with band energies, 2 runs (46 atoms, 36 k-points): 11 s (bands at 37 k-points) and 17 s (bands at 117 k-points) on 16 vCPUs (AMD EPYC).", "r²SCAN+SOC single point with band energies (46 atoms, 36 k-points, with a search for the band edges over many further k-points): 20 s on 16 vCPUs (AMD EPYC).", "Together these used 33 vCPU-minutes.", "Of these, the runs added for a study of the band edges with spin–orbit coupling (methods run: r²SCAN, r²SCAN+SOC) used 19 vCPU-minutes.", "A calculation may also rest on runs that weren't added for it."]}}